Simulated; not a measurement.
{"formula": "ScVPt2Sn2", "space_group": "Pmn2_1", "property": "electronic permittivity and Born charges", "method": {"name": "HSE06 perturbation theory, with the ions held, on the structure from r²SCAN, in its magnetic order and averaged over that order's domains", "program": "dft", "known_error": "In our tests of HSE06 on 15 magnetic insulators, beside four in which it gave no value or didn't finish, the electronic permittivity was typically 6% from the measured one, and no crystal's mean error was much over 10%, except in two compounds of Eu, whose values were 20 and 51% too high."}, "notes": ["The indices and the reflectance, at normal incidence, hold well below the gap and above the vibrations, and the polarisability is by Clausius and Mossotti's relation. A single permittivity is a mean over directions, and the single index and the reflectance follow from the mean electronic permittivity. The principal indices are listed lowest first, and the birefringence is their spread.", "Tensors have x along a and y in the plane of a and b, and a Born tensor is that of the atom at its site's listed position, with a row for each direction of the field. An element's sites are numbered in the structure's order.", "The structure's stability wasn't tested in HSE06.", "The values leave out spin–orbit coupling.", "The remaining notes are on the crystal's structure and ground state.", "In an intermetallic compound, boride, carbide or silicide of a transition metal, the gap in r²SCAN can be too wide as well as too narrow.", "r²SCAN can choose the wrong magnetic order, or give one to a crystal that really has none."], "caution": "Some of these results are doubtful; see the notes after them.", "values": {"electronic_permittivity": 32.4, "refractive_index": 5.69, "principal_refractive_indices": [5.423, 5.721, 5.922], "birefringence": 0.499, "reflectance_below_the_gap": 0.492, "electronic_polarisability_Å3_per_formula_unit": 26.5, "electronic_permittivity_tensor": [[32.7, 0, 0], [0, 29.4, 0], [0, 0, 35.1]], "born_charges_e": [{"site": "Sc", "mean": 2.96, "tensor": [[2.58, 0, 0], [0, 3.73, -0.68], [0, 0.68, 2.58]]}, {"site": "V", "mean": 1.63, "tensor": [[2.38, 0, 0], [0, 0.22, -0.08], [0, -1.25, 2.31]]}, {"site": "Pt1", "mean": -3.47, "tensor": [[-4.24, 0, 0], [0, -3.18, 0.59], [0, 1.15, -3.01]]}, {"site": "Pt2", "mean": -3.97, "tensor": [[-3.98, 0, 0], [0, -3.92, -0.54], [0, -0.14, -4.01]]}, {"site": "Sn1", "mean": 1.55, "tensor": [[1.79, 0, 0], [0, 2.24, 1.19], [0, 0.09, 0.64]]}, {"site": "Sn2", "mean": 1.3, "tensor": [[1.48, 0, 0], [0, 0.91, 0.65], [0, -0.15, 1.51]]}]}, "structure": {"cell": {"a": 4.424, "b": 8.802, "c": 6.247}, "sites": [["Sc", "2a", 0, 0.1239, 0], ["V", "2a", 0, 0.625, 0.0097], ["Pt", "2a", 0, 0.3842, 0.2646], ["Pt", "2a", 0, 0.8624, 0.2436], ["Sn", "2a", 0, 0.1262, 0.4949], ["Sn", "2a", 0, 0.624, 0.5198]], "relaxed_in": "r²SCAN", "starting_structure": "a calculated one from the Open Quantum Materials Database"}, "ground_state": {"method": "r²SCAN", "program": "dft", "energy_above_hull_meV_per_atom": 0, "magnetic_order": "antiferromagnetic"}, "notes_on_the_results": {"notes": ["Those differ slightly, which adds to the error of any difference between the runs, and can by itself fail a check.", "The field's first k-mesh was too coarse, so HSE06's response is from a finer one.", "Where the gap without exact exchange is narrow or closed, as it is here, HSE06's electronic permittivity can be far off.", "The remaining notes are on the crystal's structure and ground state.", "In its magnetic order, a distortion shifts atoms by up to 0.01 Å, which is averaged out in the structure that is given.", "The ground state's band edges weren't searched for again with spin–orbit coupling, so its gap with that may be too wide."]}, "run_times": {"this_property": ["HSE06 single point (24 atoms, 16 k-points, spin-polarised): 3.0 min on 16 vCPUs (Intel Xeon).", "HSE06 DFPT permittivity and Born charges with their ground state (24 atoms, 16 k-points, spin-polarised): 6.0 h on 32 vCPUs (Intel Xeon).", "PBEsol+U single point, 4 runs (24 atoms, spin-polarised): from 34 s (16 k-points, light settings) to 55 s (3×3×3 k-mesh) on 4 vCPUs (Intel Xeon), summing to 3.0 min.", "PBEsol+U single point (24 atoms, 72 k-points, spin-polarised): 43 s on 16 vCPUs (Intel Xeon).", "PBEsol+U search for the lowest filling of the orbitals, 2 runs (24 atoms, 6 k-points, spin-polarised, light settings): 76 to 92 s each on 4 vCPUs (Intel Xeon).", "PBEsol+U single point with band energies, 3 runs (24 atoms, 72 k-points, spin-polarised): from 87 s (bands at 11 k-points) to 4.2 min (bands at 102 k-points) on 16 vCPUs, summing to 7.3 min.", "HSE06 DFPT permittivity and Born charges with their ground state (24 atoms, 72 k-points, further k-points of its own for the field's response, spin-polarised): 3.0 h on 32 vCPUs (Intel Xeon).", "Together these used 291 vCPU-hours."]}}